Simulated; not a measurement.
{"formula": "TlMnVBr6", "space_group": "C2", "property": "Bader charges", "method": {"name": "r²SCAN+U+rVV10 (U = 1.7 eV on Mn and 1 eV on V), with Bader's analysis of the density", "program": "our DFT code", "known_error": "In our tests on over 100 crystals, our DFT code's and VASP's mean charges of an element differed by 0.01 e in the median, and by about 0.3 e at most, in perchlorates, where our DFT code's match a calculation with all the electrons."}, "notes": ["A Bader charge is not an oxidation state: in a salt it's usually smaller, and in an alloy it also counts how the atoms share the space.", "Our own script averages the atoms' charges, and gives any maximum of the density on a bond between two like atoms of a non-metal or metalloid to those atoms.", "The values leave out spin–orbit coupling.", "The remaining notes are on the crystal's structure and ground state.", "In our tests on five chlorides and bromides, the gap in r²SCAN with a U was up to 1.5 eV too narrow.", "r²SCAN+U+rVV10 can choose the wrong magnetic order, or give one to a crystal that really has none.", "With a U, an order of the d orbitals can distort a crystal far more than it really does."], "caution": "The crystal's structure or ground state is in some doubt; see the notes after the results.", "structure": {"cell": {"a": 6.808, "b": 11.772, "c": 7.001, "beta": 90.7}, "sites": [["Tl", "2a", 0, 0, 0], ["Mn", "2b", 0, 0.3319, 0.5], ["V", "2b", 0, 0.6676, 0.5], ["Br", "4c", 0.1222, 0.5058, 0.7166], ["Br", "4c", 0.1775, 0.8084, 0.715], ["Br", "4c", 0.1962, 0.1814, 0.7136]], "relaxed_in": "r²SCAN+U+rVV10 (U = 1.7 eV on Mn and 1 eV on V)", "starting_structure": "a calculated one from the Alexandria database"}, "values": {"mean_charges_e": {"Tl": 0.73, "Mn": 1.36, "V": 1.64, "Br": -0.62}, "mean_basin_volumes_Å3": {"Tl": 32.4, "Mn": 12.2, "V": 10.4, "Br": 36.7}}, "ground_state": {"method": "r²SCAN+U+rVV10", "program": "our DFT code", "energy_above_hull_meV_per_atom": 43, "magnetic_order": "ferromagnetic", "kind_of_order_is_decided_in_this_method": false}, "notes_on_the_results": {"notes": ["The remaining notes are on the crystal's structure and ground state.", "The crystal's relaxation began in space group P312 with 9 atoms in the primitive cell, and didn't keep that symmetry.", "The magnetic order is undecided, since the lowest states are too close to rank with confidence.", "The gap depends on the order: in r²SCAN+U+rVV10 and on the same k-points, another state, with opposed spins and no net moment, has a gap that is 0.25 eV wider."]}, "run_times": {"this_property": ["Our DFT code, r²SCAN+U+rVV10 single point with Bader charges (9 atoms, 192 k-points, spin-polarised): 60 s on 16 vCPUs (Intel Xeon)."]}}